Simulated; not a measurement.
{"formula": "(NH4)2NaInF6", "space_group": "Fm-3m", "property": "spin–orbit splittings at the band edges", "method": {"name": "r²SCAN with spin–orbit coupling", "program": "dft", "known_error": "In our tests on 11 semiconductors with no atom heavier than tellurium, r²SCAN's split-off energies were typically 5% under the measured ones (in Carrier and Wei, arXiv:cond-mat/0403409), while its gaps are usually too narrow, and its spin splittings have had only one test against measurement (Sakano et al., arXiv:1205.3005)."}, "notes": ["The bands, and so the gap, were made self-consistent with spin–orbit coupling, with no atom moved.", "The crystal has an inversion, which with time reversal keeps every level twofold, so no band's spins are split.", "The remaining notes are on the crystal's structure and ground state.", "The gap in r²SCAN is typically 20 to 30% too narrow, by our tests."], "structure": {"cell": {"a": 8.571}, "sites": [["Na", "4a", 0, 0, 0], ["In", "4b", 0.5, 0.5, 0.5], ["N", "8c", 0.25, 0.25, 0.25], ["H", "32f", 0.1812, 0.1812, 0.1812], ["F", "24e", 0.2569, 0, 0]], "relaxed_in": "r²SCAN", "starting_structure": "a calculated one from the Materials Project"}, "values": {"r²SCAN_gap_without_the_coupling_eV": 6.18, "r²SCAN_gap_with_the_coupling_eV": 6.17, "valence_top_at": "L", "conduction_bottom_at": "Γ", "valence_spin_splitting_meV": 0, "valence_spin_splitting_coefficient_α_eV_Å": 0, "conduction_spin_splitting_meV": 0, "conduction_spin_splitting_coefficient_α_eV_Å": 0}, "ground_state": {"method": "r²SCAN", "program": "dft", "energy_above_hull_meV_per_atom": 7, "magnetic_order": "none"}, "notes_on_the_results": {"notes": ["Without the coupling, the valence edge at Γ is a threefold level. With it, the second pair of levels there lies under 1 meV lower than the first, and the third 33 meV lower. The closest fit to one threefold level has a split-off energy of 33 meV. That doesn't count as a value, since without the coupling another level lies only 105 meV beyond it, and may be among those pairs.", "Without the coupling, the conduction edge isn't a threefold level that lies clear of the other bands, so it gets no split-off energy."]}, "run_times": {"this_property": ["r²SCAN+SOC single point with band energies (18 atoms, 4×4×4 k-mesh, with a search for the band edges over many further k-points): 8 s on 16 vCPUs (AMD EPYC)."]}}